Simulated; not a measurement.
{"formula": "SrMg2In9", "space_group": "P4/mmm", "property": "electric field gradients and quadrupole couplings", "method": {"name": "r²SCAN", "program": "dft", "known_error": "In our tests on 74 crystals, 83 quadrupole couplings of various elements lay typically 10% from the measured ones, and within 25% four times in five, though small ones can be far off."}, "notes": ["The gradients are for atoms at rest. Vzz is the tensor's principal value of largest size. A coupling is the size of eQVzz/h, for the isotope's tabulated quadrupole moment Q (Stone, IAEA, INDC(NDS)-0833, 2021). A site's number counts its element's sites in the structure's order.", "Spin–orbit coupling is left out, which can move the gradients at and beside In. In our tests it moved some heavy elements' by next to nothing, and Bi's in Bi₂Se₃ by over half."], "caution": "Some of these results are doubtful; see the notes after them.", "structure": {"cell": {"a": 4.69, "c": 13.938}, "sites": [["Sr", "1a", 0, 0, 0], ["Mg", "2g", 0, 0, 0.3376], ["In", "1c", 0.5, 0.5, 0], ["In", "2e", 0, 0.5, 0.5], ["In", "2h", 0.5, 0.5, 0.3375], ["In", "4i", 0, 0.5, 0.1812]], "relaxed_in": "r²SCAN", "starting_structure": "a calculated one from the Alexandria database"}, "values": {"sites": {"Sr": {"Vzz_1e21_V_per_m2": 1.33, "asymmetry": 0.0, "isotope": "87Sr", "quadrupole_coupling_size_MHz": 9.8, "highest_NQR_line_MHz": 1.63}, "Mg": {"Vzz_1e21_V_per_m2": -0.08, "asymmetry": 0.0, "isotope": "25Mg", "quadrupole_coupling_size_MHz": 0.386, "highest_NQR_line_MHz": 0.116}, "In1": {"Vzz_1e21_V_per_m2": 7.21, "asymmetry": 0.0, "Vzz_axis": "along c", "isotope": "115In", "quadrupole_coupling_size_MHz": 135, "highest_NQR_line_MHz": 22.4}, "In2": {"Vzz_1e21_V_per_m2": 3.06, "asymmetry": 0.63, "Vzz_axis": "at right angles to c", "isotope": "115In", "quadrupole_coupling_size_MHz": 57.1, "highest_NQR_line_MHz": 9.2}, "In3": {"Vzz_1e21_V_per_m2": 1.03, "asymmetry": 0.0, "Vzz_axis": "along c", "isotope": "115In", "quadrupole_coupling_size_MHz": 19.2, "highest_NQR_line_MHz": 3.21}, "In4": {"Vzz_1e21_V_per_m2": 5.2, "asymmetry": 0.61, "Vzz_axis": "at right angles to c", "isotope": "115In", "quadrupole_coupling_size_MHz": 97.1, "highest_NQR_line_MHz": 15.7}}}, "ground_state": {"method": "r²SCAN", "program": "dft", "energy_above_hull_meV_per_atom": 53, "magnetic_order": "none"}, "notes_on_the_results": {"notes": ["At In2, a coarser mesh of k-points changes the gradient by 14%.", "At In3, a coarser mesh of k-points changes the gradient by 7%.", "At In4, a coarser mesh of k-points changes the gradient by 7%.", "By Löwdin's projections, In1's p orbital along the axis of Vzz holds 0.50 electrons, and the two across it 0.63 each on average; In2's p orbital along the axis of Vzz holds 0.59 electrons, and the two across it 0.75 each on average; In4's p orbital along the axis of Vzz holds 0.58 electrons, and the two across it 0.73 each on average. These counts move charge from anions to cations, so they compare only between sites with like neighbours, and to about 0.03 electron. In our tests an imbalance of under 0.2 electron followed the gradient poorly.", "At Sr and Mg, a coarser mesh of k-points may change the gradient by up to a quarter, or by 0.04 × 10²¹ V/m² where it is small."]}, "run_times": {"this_property": ["r²SCAN single point with electric field gradients (12 atoms, 588 k-points): 10 s on 16 vCPUs (AMD EPYC).", "r²SCAN single point with electric field gradients (12 atoms, 288 k-points): 39 s on 4 vCPUs (Intel Xeon).", "r²SCAN single point (12 atoms, 288 k-points): 58 s on 4 vCPUs (Intel Xeon).", "Together these used 9.1 vCPU-minutes."]}}